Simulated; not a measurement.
{"formula": "DyTl3", "space_group": "Pm-3m", "property": "orbital make-up of the electronic states", "method": {"name": "r²SCAN, with Löwdin's projections of the states", "program": "our DFT code", "known_error": "In our tests on 61 crystals, our DFT code and VASP agreed within 0.05 eV on a centre and 1 point on a share nine times in ten, but another choice of orbitals often changes a share by 10 to 60% of itself, and typically moves a centre by 0.1 eV, or by 0.3 for an early metal's d and 0.7 for a metal's p."}, "notes": ["Our DFT code projects the states on free atoms' orbitals, made orthogonal by Löwdin's method, and our own script averages over energy, so counts and shares are approximate.", "A shell's centre is the mean energy of the middle 80% of its filled states, over all its element's atoms, and its marks are the means around their 10% and 90% points. Its count includes its share of the bonds, so a formally empty shell has one too.", "Energies are from the Fermi level, and states are counted down to −17 eV. A shell may have gaps between its marks, so its centre is a mean and needn't be a level. Weight in a distant band can pull a mark far out, and the centre too.", "Densities of states are of both spins, and are converged to about 5%, except beside narrow peaks and in dips. Those at the Fermi level are averaged over about 0.1 eV, so beside a steep edge they take in its tail.", "The rest of the states lies in shells that aren't named, such as most elements' outer s, or in no orbital, as between the atoms. Most metals' empty p shells aren't projected on, so their neighbours' counts and shares take in part of that weight.", "The d shell of Dy is wide enough to take in part of the neighbours' states, so its weight in the filled states and at the Fermi level can be too high.", "These states are calculated without spin–orbit coupling, which would split Tl 6p.", "The remaining notes are on the crystal's structure and ground state.", "Dy is calculated as trivalent, with its 4f electrons held in the core, so their moment and levels are left out. Its PAW file is pslibrary's, regenerated with an added f projector that was set by agreement with VASP.", "The ground state's values with spin–orbit coupling are our DFT code's without it, plus the changes that VASP finds in r²SCAN, since our DFT code can't add it with our PAW files that hold 4f electrons in the core."], "caution": "The crystal's structure or ground state is in some doubt; see the notes after the results.", "structure": {"cell": {"a": 4.717}, "sites": [["Dy", "1a", 0, 0, 0], ["Tl", "3c", 0, 0.5, 0.5]], "relaxed_in": "r²SCAN", "starting_structure": "a calculated one from the Materials Project"}, "values": {"filled_shells": {"Dy 5d": {"electrons_per_atom": 2.2, "centre_eV": -2.16, "lower_mark_eV": -7.5, "upper_mark_eV": -0.2}, "Tl 6s": {"electrons_per_atom": 1.4, "centre_eV": -6.3, "lower_mark_eV": -9.2, "upper_mark_eV": -2.8}, "Tl 6p": {"electrons_per_atom": 1.8, "centre_eV": -2.92, "lower_mark_eV": -8.2, "upper_mark_eV": -0.5}}, "states_at_the_fermi_level_per_eV_per_atom": 0.47, "mean_states_per_eV_per_atom_in_ranges_from_the_fermi_level": {"−1.5 to 0 eV": 0.61, "−0.3 to 0 eV": 0.59, "0 to 0.3 eV": 0.31, "0 to 1.5 eV": 0.41}, "shares_at_the_fermi_level_percent": {"Tl 6p": 48, "Dy 5d": 37, "Tl 6s": 12, "the rest": 4}, "states_at_the_fermi_level_per_eV_per_atom_of_its_element": {"Dy 5d": 0.68, "Tl 6s": 0.072, "Tl 6p": 0.3}}, "ground_state": {"method": "r²SCAN", "program": "our DFT code", "energy_above_hull_meV_per_atom": 0, "magnetic_order_without_4f_moments": "none"}, "notes_on_the_results": {"notes": ["Within 1.5 eV of the Fermi level the density of states, per eV and atom and averaged over about 0.1 eV, is highest (0.72) at −1.00 eV. It stays above half of that from −2.12 to +0.13 eV. Within 1.5 eV of the Fermi level it is lowest (0.22) at +0.30 eV.", "The remaining notes are on the crystal's structure and ground state.", "Learned potentials relaxed some other structures of this formula and put them higher, and DFT didn't calculate them, so one may still be lower."]}, "run_times": {"this_property": ["Our DFT code, r²SCAN single point with density of states (4 atoms, 8×8×8 k-mesh, 14×14×14 k-mesh for the density of states): 11 s on 4 vCPUs (AMD EPYC)."]}}